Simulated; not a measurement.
{"material": "amorphous LaNbO₄ on GaN", "family": "amorphous insulators on GaN and silicon carbide", "design": {"channel": "GaN", "host": "Nb", "guest": "La", "share": 0.5, "nitrogen": 0}, "what": "one periodic stack of amorphous LaNbO₄ and GaN(0001), with two interfaces", "formula": "Ga120La17Nb17H18N120O77", "method": "Quenched from the melt with the learned potential PET-MAD, and partly relaxed in r²SCAN with the channel's inner planes held. The barriers use this stack's line-up, HSE06 edges for the channel, and dielectric-dependent PBE0 edges for the vibrating glass. The channel is two mirrored halves, whose backs are capped with hydrogen and face each other across a gap.", "check_against_measurements": {"summary": "Barriers for holes were compared with 18 photoemission values from three groups, mostly of simple oxides on GaN. A change of insulator within one group's values was 0.63 eV off, against 1.03 eV for predicting no change, but among the metal oxides alone it was hardly better than predicting no change. Barriers for electrons failed the same check (1.6 eV off, no better than no change), and oxynitrides, the interface's own dipole and the other properties are unchecked.", "properties": {"barrier for holes": {"bar": "missed, with an error in a change of 0.63 eV, where 0.5 was allowed and predicting no change gives 1.03", "least_change_taken_as_resolved": "0.65 eV"}}, "failed": {"barrier for electrons": "an error in a change of 1.63 eV, against a bar of 0.50 and 1.60 for predicting no change"}}, "known_limit": "Against 12 measured cases on GaN and SiC, ten of this method's conduction edges were within about 0.8 eV, as often high as low. MgO's was about 3 eV too low, and that of an oxide of Al and Ti 1.5 eV too high. So a change in the barrier for electrons between insulators was no better than predicting none.", "caveats": ["By our own rule, a cell is partly crystallised if its cations' strongest Bragg peak is over half a perfect crystal's. Glassy ones have 0.15 to 0.4 of it, and some lie between.", "The hybrid's gaps of these glasses can miss those of real films by about 2 eV either way. Silica's is 9.9 eV against a measured 8.9 (Afanas'ev and Stesmans, 2000), and MgO's barriers on GaN are 2.3 eV for holes and 0.1 for electrons, against a measured 1.2 and 2.8 (Supardan and colleagues, 2019)."], "against_photoemission": "This very pair wasn't compared. In the check's La₂O₃ on GaN, the barrier for holes is 0.97 eV below one group's measured value. This design may miss by another amount.", "quench_ps": 13.8, "partly_crystallised": false, "strongest_bragg_peak_of_the_cations": 0.252, "barriers_ev": {"electrons": 1.95, "holes": 0.255}, "r2scan_gap_at_one_k_point_ev": 2.239, "largest_force_left_ev_angstrom": 0.15, "structure_from_learned_potential": {"lattice_angstrom": [[9.567, 5.524, 0.0], [-9.567, 5.524, 0.0], [0.0, 0.0, 47.7]], "sites_fractional": [["Ga", 0.9942, 0.5011, 0.5882], ["Ga", 0.1631, 0.8338, 0.5809], ["Ga", 0.9998, 0.0027, 0.5911], ["Ga", 0.1598, 0.3359, 0.5894], ["Ga", 0.3304, 0.6671, 0.5887], ["Ga", 0.3288, 0.1689, 0.5867], ["Ga", 0.4992, 0.5008, 0.5808], ["Ga", 0.6595, 0.8327, 0.59], ["Ga", 0.4994, 0.0046, 0.5884], ["Ga", 0.6663, 0.3333, 0.5885], ["Ga", 0.8282, 0.6648, 0.5927], ["Ga", 0.8305, 0.1668, 0.5879], ["N", 0.1641, 0.6664, 0.5743], ["N", 0.3303, 0.002, 0.5741], ["N", 0.162, 0.1701, 0.5754], ["N", 0.3304, 0.5003, 0.575], ["N", 0.4945, 0.8343, 0.5753], ["N", 0.4989, 0.3334, 0.5738], ["N", 0.6665, 0.6691, 0.5753], ["N", 0.8306, 0.9978, 0.5761], ["N", 0.6653, 0.1675, 0.5742], ["N", 0.8298, 0.5033, 0.5755], ["N", 0.9941, 0.8322, 0.5761], ["N", 0.9959, 0.3357, 0.5746], ["Ga", 0.1663, 0.665, 0.5329], ["Ga", 0.3348, 0.0014, 0.5327], ["Ga", 0.1651, 0.1668, 0.5342], ["Ga", 0.3312, 0.4996, 0.5331], ["Ga", 0.4999, 0.8337, 0.5342], ["Ga", 0.5006, 0.3322, 0.5327], ["Ga", 0.6691, 0.6692, 0.5336], ["Ga", 0.8331, 0.9998, 0.5347], ["Ga", 0.6671, 0.1669, 0.5336], ["Ga", 0.8328, 0.5009, 0.5344], ["Ga", 0.9967, 0.8332, 0.5339], ["Ga", 0.9991, 0.3333, 0.5338], ["N", 0.0, 0.5, 0.5203], ["N", 0.1667, 0.8333, 0.5203], ["N", 0.0, 0.0, 0.5203], ["N", 0.1667, 0.3333, 0.5203], ["N", 0.3333, 0.6667, 0.5203], ["N", 0.3333, 0.1667, 0.5203], ["N", 0.5, 0.5, 0.5203], ["N", 0.6667, 0.8333, 0.5203], ["N", 0.5, 0.0, 0.5203], ["N", 0.6667, 0.3333, 0.5203], ["N", 0.8333, 0.6667, 0.5203], ["N", 0.8333, 0.1667, 0.5203], ["Ga", 0.0, 0.5, 0.4793], ["Ga", 0.1667, 0.8333, 0.4793], ["Ga", 0.0, 0.0, 0.4793], ["Ga", 0.1667, 0.3333, 0.4793], ["Ga", 0.3333, 0.6667, 0.4793], ["Ga", 0.3333, 0.1667, 0.4793], ["Ga", 0.5, 0.5, 0.4793], ["Ga", 0.6667, 0.8333, 0.4793], ["Ga", 0.5, 0.0, 0.4793], ["Ga", 0.6667, 0.3333, 0.4793], ["Ga", 0.8333, 0.6667, 0.4793], ["Ga", 0.8333, 0.1667, 0.4793], ["N", 0.1667, 0.6667, 0.4659], ["N", 0.3333, 1.0, 0.4659], ["N", 0.1667, 0.1667, 0.4659], ["N", 0.3333, 0.5, 0.4659], ["N", 0.5, 0.8333, 0.4659], ["N", 0.5, 0.3333, 0.4659], ["N", 0.6667, 0.6667, 0.4659], ["N", 0.8333, 1.0, 0.4659], ["N", 0.6667, 0.1667, 0.4659], ["N", 0.8333, 0.5, 0.4659], ["N", 0.0, 0.8333, 0.4659], ["N", 1.0, 0.3333, 0.4659], ["Ga", 0.1667, 0.6667, 0.4249], ["Ga", 0.3333, 1.0, 0.4249], ["Ga", 0.1667, 0.1667, 0.4249], ["Ga", 0.3333, 0.5, 0.4249], ["Ga", 0.5, 0.8333, 0.4249], ["Ga", 0.5, 0.3333, 0.4249], ["Ga", 0.6667, 0.6667, 0.4249], ["Ga", 0.8333, 1.0, 0.4249], ["Ga", 0.6667, 0.1667, 0.4249], ["Ga", 0.8333, 0.5, 0.4249], ["Ga", 0.0, 0.8333, 0.4249], ["Ga", 1.0, 0.3333, 0.4249], ["N", 0.0, 0.5, 0.4115], ["N", 0.1667, 0.8333, 0.4115], ["N", 0.0, 0.0, 0.4115], ["N", 0.1667, 0.3333, 0.4115], ["N", 0.3333, 0.6667, 0.4115], ["N", 0.3333, 0.1667, 0.4115], ["N", 0.5, 0.5, 0.4115], ["N", 0.6667, 0.8333, 0.4115], ["N", 0.5, 0.0, 0.4115], ["N", 0.6667, 0.3333, 0.4115], ["N", 0.8333, 0.6667, 0.4115], ["N", 0.8333, 0.1667, 0.4115], ["Ga", 0.0, 0.5, 0.3704], ["Ga", 0.1667, 0.8333, 0.3704], ["Ga", 0.0, 0.0, 0.3704], ["Ga", 0.1667, 0.3333, 0.3704], ["Ga", 0.3333, 0.6667, 0.3704], ["Ga", 0.3333, 0.1667, 0.3704], ["Ga", 0.5, 0.5, 0.3704], ["Ga", 0.6667, 0.8333, 0.3704], ["Ga", 0.5, 0.0, 0.3704], ["Ga", 0.6667, 0.3333, 0.3704], ["Ga", 0.8333, 0.6667, 0.3704], ["Ga", 0.8333, 0.1667, 0.3704], ["N", 0.1667, 0.6667, 0.357], ["N", 0.3333, 1.0, 0.357], ["N", 0.1667, 0.1667, 0.357], ["N", 0.3333, 0.5, 0.357], ["N", 0.5, 0.8333, 0.357], ["N", 0.5, 0.3333, 0.357], ["N", 0.6667, 0.6667, 0.357], ["N", 0.8333, 1.0, 0.357], ["N", 0.6667, 0.1667, 0.357], ["N", 0.8333, 0.5, 0.357], ["N", 0.0, 0.8333, 0.357], ["N", 1.0, 0.3333, 0.357], ["H", 0.3333, 1.0, 0.3356], ["H", 0.1667, 0.1667, 0.3356], ["H", 0.3333, 0.5, 0.3356], ["H", 0.5, 0.8333, 0.3356], ["H", 0.6667, 0.6667, 0.3356], ["H", 0.6667, 0.1667, 0.3356], ["H", 0.8333, 0.5, 0.3356], ["H", 0.0, 0.8333, 0.3356], ["H", 1.0, 0.3333, 0.3356], ["Ga", 0.0016, 0.506, 0.9995], ["Ga", 0.1671, 0.8342, 0.9993], ["Ga", 0.0044, 0.0019, 0.9995], ["Ga", 0.1703, 0.3348, 0.9999], ["Ga", 0.3286, 0.664, 0.0026], ["Ga", 0.3335, 0.1651, 0.9992], ["Ga", 0.5021, 0.5008, 0.0007], ["Ga", 0.6733, 0.835, 0.0025], ["Ga", 0.5018, 0.9984, 0.9985], ["Ga", 0.6687, 0.339, 0.9987], ["Ga", 0.8357, 0.669, 0.9998], ["Ga", 0.8347, 0.1694, 0.0073], ["N", 0.1643, 0.6688, 0.0146], ["N", 0.336, 0.9991, 0.0126], ["N", 0.1681, 0.1681, 0.0131], ["N", 0.3355, 0.4994, 0.0141], ["N", 0.5025, 0.8324, 0.0132], ["N", 0.4997, 0.3315, 0.0129], ["N", 0.6694, 0.6667, 0.0142], ["N", 0.8391, 0.0046, 0.0143], ["N", 0.6667, 0.1699, 0.0126], ["N", 0.8344, 0.5016, 0.0131], ["N", 0.0007, 0.8351, 0.0135], ["N", 0.0022, 0.3381, 0.013], ["Ga", 0.1659, 0.6675, 0.055], ["Ga", 0.3333, 0.9995, 0.0539], ["Ga", 0.1671, 0.1667, 0.0542], ["Ga", 0.3342, 0.4998, 0.0548], ["Ga", 0.5002, 0.8335, 0.0545], ["Ga", 0.4996, 0.3327, 0.0541], ["Ga", 0.6672, 0.6659, 0.0549], ["Ga", 0.8347, 0.9993, 0.0557], ["Ga", 0.6644, 0.1672, 0.0548], ["Ga", 0.8335, 0.5003, 0.0542], ["Ga", 0.0002, 0.8332, 0.0543], ["Ga", 0.0024, 0.3362, 0.0551], ["N", 0.0, 0.5, 0.0679], ["N", 0.1667, 0.8333, 0.0679], ["N", 0.0, 0.0, 0.0679], ["N", 0.1667, 0.3333, 0.0679], ["N", 0.3333, 0.6667, 0.0679], ["N", 0.3333, 0.1667, 0.0679], ["N", 0.5, 0.5, 0.0679], ["N", 0.6667, 0.8333, 0.0679], ["N", 0.5, 0.0, 0.0679], ["N", 0.6667, 0.3333, 0.0679], ["N", 0.8333, 0.6667, 0.0679], ["N", 0.8333, 0.1667, 0.0679], ["Ga", 0.0, 0.5, 0.1089], ["Ga", 0.1667, 0.8333, 0.1089], ["Ga", 0.0, 0.0, 0.1089], ["Ga", 0.1667, 0.3333, 0.1089], ["Ga", 0.3333, 0.6667, 0.1089], ["Ga", 0.3333, 0.1667, 0.1089], ["Ga", 0.5, 0.5, 0.1089], ["Ga", 0.6667, 0.8333, 0.1089], ["Ga", 0.5, 0.0, 0.1089], ["Ga", 0.6667, 0.3333, 0.1089], ["Ga", 0.8333, 0.6667, 0.1089], ["Ga", 0.8333, 0.1667, 0.1089], ["N", 0.1667, 0.6667, 0.1223], ["N", 0.3333, 1.0, 0.1223], ["N", 0.1667, 0.1667, 0.1223], ["N", 0.3333, 0.5, 0.1223], ["N", 0.5, 0.8333, 0.1223], ["N", 0.5, 0.3333, 0.1223], ["N", 0.6667, 0.6667, 0.1223], ["N", 0.8333, 1.0, 0.1223], ["N", 0.6667, 0.1667, 0.1223], ["N", 0.8333, 0.5, 0.1223], ["N", 0.0, 0.8333, 0.1223], ["N", 1.0, 0.3333, 0.1223], ["Ga", 0.1667, 0.6667, 0.1633], ["Ga", 0.3333, 1.0, 0.1633], ["Ga", 0.1667, 0.1667, 0.1633], ["Ga", 0.3333, 0.5, 0.1633], ["Ga", 0.5, 0.8333, 0.1633], ["Ga", 0.5, 0.3333, 0.1633], ["Ga", 0.6667, 0.6667, 0.1633], ["Ga", 0.8333, 1.0, 0.1633], ["Ga", 0.6667, 0.1667, 0.1633], ["Ga", 0.8333, 0.5, 0.1633], ["Ga", 0.0, 0.8333, 0.1633], ["Ga", 1.0, 0.3333, 0.1633], ["N", 0.0, 0.5, 0.1768], ["N", 0.1667, 0.8333, 0.1768], ["N", 0.0, 0.0, 0.1768], ["N", 0.1667, 0.3333, 0.1768], ["N", 0.3333, 0.6667, 0.1768], ["N", 0.3333, 0.1667, 0.1768], ["N", 0.5, 0.5, 0.1768], ["N", 0.6667, 0.8333, 0.1768], ["N", 0.5, 0.0, 0.1768], ["N", 0.6667, 0.3333, 0.1768], ["N", 0.8333, 0.6667, 0.1768], ["N", 0.8333, 0.1667, 0.1768], ["Ga", 0.0, 0.5, 0.2178], ["Ga", 0.1667, 0.8333, 0.2178], ["Ga", 0.0, 0.0, 0.2178], ["Ga", 0.1667, 0.3333, 0.2178], ["Ga", 0.3333, 0.6667, 0.2178], ["Ga", 0.3333, 0.1667, 0.2178], ["Ga", 0.5, 0.5, 0.2178], ["Ga", 0.6667, 0.8333, 0.2178], ["Ga", 0.5, 0.0, 0.2178], ["Ga", 0.6667, 0.3333, 0.2178], ["Ga", 0.8333, 0.6667, 0.2178], ["Ga", 0.8333, 0.1667, 0.2178], ["N", 0.1667, 0.6667, 0.2312], ["N", 0.3333, 1.0, 0.2312], ["N", 0.1667, 0.1667, 0.2312], ["N", 0.3333, 0.5, 0.2312], ["N", 0.5, 0.8333, 0.2312], ["N", 0.5, 0.3333, 0.2312], ["N", 0.6667, 0.6667, 0.2312], ["N", 0.8333, 1.0, 0.2312], ["N", 0.6667, 0.1667, 0.2312], ["N", 0.8333, 0.5, 0.2312], ["N", 0.0, 0.8333, 0.2312], ["N", 1.0, 0.3333, 0.2312], ["H", 0.3333, 1.0, 0.2526], ["H", 0.1667, 0.1667, 0.2526], ["H", 0.3333, 0.5, 0.2526], ["H", 0.5, 0.8333, 0.2526], ["H", 0.6667, 0.6667, 0.2526], ["H", 0.6667, 0.1667, 0.2526], ["H", 0.8333, 0.5, 0.2526], ["H", 0.0, 0.8333, 0.2526], ["H", 1.0, 0.3333, 0.2526], ["Nb", 0.7222, 0.403, 0.8125], ["La", 0.4574, 0.2813, 0.8644], ["O", 0.0296, 0.2618, 0.7421], ["O", 0.7504, 0.4066, 0.7744], ["O", 0.8373, 0.6667, 0.9604], ["O", 0.4824, 0.1839, 0.7375], ["O", 0.5471, 0.36, 0.9122], ["O", 0.2996, 0.6491, 0.6269], ["O", 0.0024, 0.9892, 0.9606], ["O", 0.7666, 0.2146, 0.8989], ["O", 0.82, 0.6011, 0.8218], ["La", 0.5662, 0.1406, 0.9232], ["O", 0.4693, 0.5009, 0.856], ["Nb", 0.4272, 0.5799, 0.8263], ["O", 0.319, 0.0108, 0.9102], ["O", 0.2286, 0.8278, 0.8176], ["La", 0.8134, 0.8051, 0.7984], ["O", 0.0258, 0.817, 0.7818], ["O", 0.7867, 0.2881, 0.8268], ["O", 0.0826, 0.9329, 0.7205], ["O", 0.0489, 0.3939, 0.9103], ["O", 0.1977, 0.1913, 0.7081], ["Nb", 0.8557, 0.6127, 0.8663], ["O", 0.1628, 0.3502, 0.962], ["O", 0.7524, 0.6616, 0.7564], ["O", 0.0321, 0.6395, 0.8616], ["O", 0.4806, 0.6941, 0.6922], ["La", 0.8198, 0.8628, 0.6568], ["O", 0.9973, 0.9971, 0.8208], ["O", 0.254, 0.0794, 0.8511], ["La", 0.4705, 0.8473, 0.6582], ["O", 0.1451, 0.8308, 0.9606], ["O", 0.5072, 0.3367, 0.6699], ["O", 0.2996, 0.6518, 0.9649], ["O", 0.8508, 0.5738, 0.9102], ["O", 0.8342, 0.1739, 0.6266], ["O", 0.9626, 0.1286, 0.6763], ["O", 0.7441, 0.0019, 0.8565], ["O", 0.0146, 0.5301, 0.9603], ["Nb", 0.1388, 0.5133, 0.6502], ["La", 0.3385, 0.8928, 0.8666], ["O", 0.8135, 0.6653, 0.6308], ["O", 0.9003, 0.9398, 0.7491], ["Nb", 0.5881, 0.1429, 0.7135], ["O", 0.2115, 0.664, 0.6762], ["La", 0.2109, 0.4222, 0.7729], ["O", 0.2198, 0.4261, 0.6773], ["O", 0.6319, 0.8136, 0.6276], ["O", 0.1569, 0.675, 0.9137], ["O", 0.5469, 0.1166, 0.8643], ["La", 0.2087, 0.0416, 0.8047], ["Nb", 0.6535, 0.4996, 0.9371], ["O", 0.2754, 0.8394, 0.7603], ["Nb", 0.48, 0.1811, 0.6499], ["La", 0.9203, 0.42, 0.7363], ["O", 0.0102, 0.8458, 0.9189], ["La", 0.1901, 0.2049, 0.6601], ["O", 0.3753, 0.697, 0.8538], ["O", 0.0151, 0.0061, 0.6292], ["O", 0.6549, 0.202, 0.6738], ["O", 0.726, 0.4111, 0.7136], ["Nb", 0.1761, 0.4876, 0.9371], ["O", 0.6077, 0.7497, 0.8247], ["O", 0.8182, 0.7175, 0.6955], ["La", 0.495, 0.779, 0.9395], ["O", 0.7005, 0.9891, 0.6728], ["Nb", 0.0732, 0.1172, 0.7368], ["O", 0.9453, 0.3846, 0.6746], ["O", 0.6538, 0.3265, 0.6263], ["O", 0.7149, 0.8514, 0.9645], ["O", 0.0041, 0.5224, 0.6268], ["O", 0.6762, 0.6807, 0.92], ["O", 0.7505, 0.1793, 0.7294], ["O", 0.6744, 0.3614, 0.9599], ["La", 0.5706, 0.4227, 0.7445], ["O", 0.1907, 0.1804, 0.7683], ["O", 0.2248, 0.4647, 0.8228], ["O", 0.4887, 0.0233, 0.6261], ["O", 0.5059, 0.8948, 0.9005], ["O", 0.3812, 0.4612, 0.7326], ["Nb", 0.0223, 0.6754, 0.935], ["O", 0.5281, 0.994, 0.9609], ["Nb", 0.1371, 0.7334, 0.7846], ["Nb", 0.8322, 0.1776, 0.6649], ["O", 0.2126, 0.5775, 0.7316], ["O", 0.5305, 0.3123, 0.8152], ["O", 0.0689, 0.5402, 0.7817], ["O", 0.3326, 0.5595, 0.9146], ["O", 0.353, 0.0406, 0.6736], ["Nb", 0.7609, 0.1756, 0.8616], ["O", 0.4427, 0.5186, 0.7906], ["O", 0.0005, 0.6689, 0.7322], ["O", 0.4784, 0.9507, 0.7088], ["O", 0.1513, 0.3607, 0.6274], ["O", 0.7106, 0.4298, 0.8618], ["Nb", 0.901, 0.7688, 0.7307], ["O", 0.9655, 0.2511, 0.8598], ["O", 0.8255, 0.9513, 0.9088], ["O", 0.529, 0.5108, 0.9622], ["O", 0.1576, 0.1374, 0.9085], ["La", 0.1352, 0.4936, 0.8667], ["Nb", 0.1888, 0.0299, 0.9323], ["La", 0.7693, 0.479, 0.6649], ["O", 0.3139, 0.1429, 0.9609], ["La", 0.2343, 0.8474, 0.7126], ["O", 0.8361, 0.7714, 0.8655], ["Nb", 0.3245, 0.5477, 0.7069], ["La", 0.9963, 0.0541, 0.8668], ["O", 0.3422, 0.1845, 0.6248], ["Nb", 0.843, 0.8513, 0.9365], ["La", 0.6146, 0.7784, 0.875]]}, "structure_after_r2scan": {"lattice_angstrom": [[9.567, 5.524, 0.0], [-9.567, 5.524, 0.0], [0.0, 0.0, 47.7]], "sites_fractional": [["Ga", 0.9949, 0.4998, 0.5889], ["Ga", 0.1638, 0.8335, 0.5817], ["Ga", 1.0, 0.0017, 0.5908], ["Ga", 0.1598, 0.3345, 0.5897], ["Ga", 0.3299, 0.6652, 0.5891], ["Ga", 0.3297, 0.1696, 0.5864], ["Ga", 0.4993, 0.5, 0.5817], ["Ga", 0.6602, 0.8311, 0.5899], ["Ga", 0.4984, 0.0033, 0.5891], ["Ga", 0.6657, 0.3332, 0.5882], ["Ga", 0.8287, 0.663, 0.5924], ["Ga", 0.8307, 0.1672, 0.5903], ["N", 0.164, 0.6659, 0.5744], ["N", 0.3304, 0.0017, 0.5741], ["N", 0.1619, 0.1693, 0.575], ["N", 0.3305, 0.4991, 0.5749], ["N", 0.4946, 0.8334, 0.5754], ["N", 0.4993, 0.3338, 0.5732], ["N", 0.6669, 0.6676, 0.5749], ["N", 0.8307, 0.999, 0.5764], ["N", 0.6656, 0.1661, 0.5749], ["N", 0.8312, 0.5021, 0.5752], ["N", 0.9946, 0.8313, 0.5757], ["N", 0.9948, 0.334, 0.575], ["Ga", 0.1661, 0.6649, 0.5334], ["Ga", 0.3348, 0.0012, 0.5331], ["Ga", 0.165, 0.167, 0.5344], ["Ga", 0.3312, 0.4994, 0.5335], ["Ga", 0.4997, 0.8337, 0.5346], ["Ga", 0.5007, 0.3327, 0.5328], ["Ga", 0.6689, 0.6687, 0.5338], ["Ga", 0.8331, 0.0005, 0.5352], ["Ga", 0.6675, 0.1666, 0.5344], ["Ga", 0.8332, 0.5009, 0.5346], ["Ga", 0.997, 0.8331, 0.5342], ["Ga", 0.9985, 0.3328, 0.5345], ["N", 0.0, 0.5, 0.5203], ["N", 0.1667, 0.8333, 0.5203], ["N", 0.0, 0.0, 0.5203], ["N", 0.1667, 0.3333, 0.5203], ["N", 0.3333, 0.6667, 0.5203], ["N", 0.3333, 0.1667, 0.5203], ["N", 0.5, 0.5, 0.5203], ["N", 0.6667, 0.8333, 0.5203], ["N", 0.5, 0.0, 0.5203], ["N", 0.6667, 0.3333, 0.5203], ["N", 0.8333, 0.6667, 0.5203], ["N", 0.8333, 0.1667, 0.5203], ["Ga", 0.0, 0.5, 0.4793], ["Ga", 0.1667, 0.8333, 0.4793], ["Ga", 0.0, 0.0, 0.4793], ["Ga", 0.1667, 0.3333, 0.4793], ["Ga", 0.3333, 0.6667, 0.4793], ["Ga", 0.3333, 0.1667, 0.4793], ["Ga", 0.5, 0.5, 0.4793], ["Ga", 0.6667, 0.8333, 0.4793], ["Ga", 0.5, 0.0, 0.4793], ["Ga", 0.6667, 0.3333, 0.4793], ["Ga", 0.8333, 0.6667, 0.4793], ["Ga", 0.8333, 0.1667, 0.4793], ["N", 0.1667, 0.6667, 0.4659], ["N", 0.3333, 1.0, 0.4659], ["N", 0.1667, 0.1667, 0.4659], ["N", 0.3333, 0.5, 0.4659], ["N", 0.5, 0.8333, 0.4659], ["N", 0.5, 0.3333, 0.4659], ["N", 0.6667, 0.6667, 0.4659], ["N", 0.8333, 1.0, 0.4659], ["N", 0.6667, 0.1667, 0.4659], ["N", 0.8333, 0.5, 0.4659], ["N", 0.0, 0.8333, 0.4659], ["N", 1.0, 0.3333, 0.4659], ["Ga", 0.1667, 0.6667, 0.4249], ["Ga", 0.3333, 1.0, 0.4249], ["Ga", 0.1667, 0.1667, 0.4249], ["Ga", 0.3333, 0.5, 0.4249], ["Ga", 0.5, 0.8333, 0.4249], ["Ga", 0.5, 0.3333, 0.4249], ["Ga", 0.6667, 0.6667, 0.4249], ["Ga", 0.8333, 1.0, 0.4249], ["Ga", 0.6667, 0.1667, 0.4249], ["Ga", 0.8333, 0.5, 0.4249], ["Ga", 0.0, 0.8333, 0.4249], ["Ga", 1.0, 0.3333, 0.4249], ["N", 0.0, 0.5, 0.4115], ["N", 0.1667, 0.8333, 0.4115], ["N", 0.0, 0.0, 0.4115], ["N", 0.1667, 0.3333, 0.4115], ["N", 0.3333, 0.6667, 0.4115], ["N", 0.3333, 0.1667, 0.4115], ["N", 0.5, 0.5, 0.4115], ["N", 0.6667, 0.8333, 0.4115], ["N", 0.5, 0.0, 0.4115], ["N", 0.6667, 0.3333, 0.4115], ["N", 0.8333, 0.6667, 0.4115], ["N", 0.8333, 0.1667, 0.4115], ["Ga", 0.0, 0.5, 0.3704], ["Ga", 0.1667, 0.8333, 0.3704], ["Ga", 0.0, 0.0, 0.3704], ["Ga", 0.1667, 0.3333, 0.3704], ["Ga", 0.3333, 0.6667, 0.3704], ["Ga", 0.3333, 0.1667, 0.3704], ["Ga", 0.5, 0.5, 0.3704], ["Ga", 0.6667, 0.8333, 0.3704], ["Ga", 0.5, 0.0, 0.3704], ["Ga", 0.6667, 0.3333, 0.3704], ["Ga", 0.8333, 0.6667, 0.3704], ["Ga", 0.8333, 0.1667, 0.3704], ["N", 0.1667, 0.6667, 0.357], ["N", 0.3333, 1.0, 0.357], ["N", 0.1667, 0.1667, 0.357], ["N", 0.3333, 0.5, 0.357], ["N", 0.5, 0.8333, 0.357], ["N", 0.5, 0.3333, 0.357], ["N", 0.6667, 0.6667, 0.357], ["N", 0.8333, 1.0, 0.357], ["N", 0.6667, 0.1667, 0.357], ["N", 0.8333, 0.5, 0.357], ["N", 0.0, 0.8333, 0.357], ["N", 1.0, 0.3333, 0.357], ["H", 0.3333, 1.0, 0.3356], ["H", 0.1667, 0.1667, 0.3356], ["H", 0.3333, 0.5, 0.3356], ["H", 0.5, 0.8333, 0.3356], ["H", 0.6667, 0.6667, 0.3356], ["H", 0.6667, 0.1667, 0.3356], ["H", 0.8333, 0.5, 0.3356], ["H", 0.0, 0.8333, 0.3356], ["H", 1.0, 0.3333, 0.3356], ["Ga", 0.0036, 0.5048, 0.9998], ["Ga", 0.1694, 0.8337, 0.9993], ["Ga", 0.0068, 0.0007, 0.999], ["Ga", 0.171, 0.3326, 0.9996], ["Ga", 0.3306, 0.6619, 0.0022], ["Ga", 0.3365, 0.164, 0.999], ["Ga", 0.5049, 0.499, 0.9995], ["Ga", 0.6753, 0.8339, 0.0012], ["Ga", 0.5033, 0.995, 0.9977], ["Ga", 0.671, 0.3373, 0.9983], ["Ga", 0.8381, 0.6677, 0.9994], ["Ga", 0.8365, 0.1684, 0.0065], ["N", 0.1673, 0.6681, 0.0145], ["N", 0.3389, 0.998, 0.0127], ["N", 0.1704, 0.1665, 0.013], ["N", 0.3377, 0.4968, 0.0137], ["N", 0.5045, 0.83, 0.0131], ["N", 0.5025, 0.3308, 0.0128], ["N", 0.6712, 0.6656, 0.0137], ["N", 0.8407, 0.0034, 0.0138], ["N", 0.668, 0.1679, 0.0125], ["N", 0.8361, 0.5005, 0.0132], ["N", 0.0026, 0.8339, 0.0136], ["N", 0.0038, 0.3369, 0.0133], ["Ga", 0.1664, 0.6676, 0.0547], ["Ga", 0.3338, 0.9994, 0.0536], ["Ga", 0.1674, 0.1665, 0.0539], ["Ga", 0.3345, 0.4993, 0.0544], ["Ga", 0.5005, 0.8332, 0.0541], ["Ga", 0.5, 0.3328, 0.0538], ["Ga", 0.6673, 0.6658, 0.0543], ["Ga", 0.8348, 0.999, 0.0552], ["Ga", 0.6645, 0.167, 0.0544], ["Ga", 0.8335, 0.5004, 0.054], ["Ga", 0.0003, 0.833, 0.0541], ["Ga", 0.0024, 0.336, 0.0549], ["N", 0.0, 0.5, 0.0679], ["N", 0.1667, 0.8333, 0.0679], ["N", 0.0, 0.0, 0.0679], ["N", 0.1667, 0.3333, 0.0679], ["N", 0.3333, 0.6667, 0.0679], ["N", 0.3333, 0.1667, 0.0679], ["N", 0.5, 0.5, 0.0679], ["N", 0.6667, 0.8333, 0.0679], ["N", 0.5, 0.0, 0.0679], ["N", 0.6667, 0.3333, 0.0679], ["N", 0.8333, 0.6667, 0.0679], ["N", 0.8333, 0.1667, 0.0679], ["Ga", 0.0, 0.5, 0.1089], ["Ga", 0.1667, 0.8333, 0.1089], ["Ga", 0.0, 0.0, 0.1089], ["Ga", 0.1667, 0.3333, 0.1089], ["Ga", 0.3333, 0.6667, 0.1089], ["Ga", 0.3333, 0.1667, 0.1089], ["Ga", 0.5, 0.5, 0.1089], ["Ga", 0.6667, 0.8333, 0.1089], ["Ga", 0.5, 0.0, 0.1089], ["Ga", 0.6667, 0.3333, 0.1089], ["Ga", 0.8333, 0.6667, 0.1089], ["Ga", 0.8333, 0.1667, 0.1089], ["N", 0.1667, 0.6667, 0.1223], ["N", 0.3333, 1.0, 0.1223], ["N", 0.1667, 0.1667, 0.1223], ["N", 0.3333, 0.5, 0.1223], ["N", 0.5, 0.8333, 0.1223], ["N", 0.5, 0.3333, 0.1223], ["N", 0.6667, 0.6667, 0.1223], ["N", 0.8333, 1.0, 0.1223], ["N", 0.6667, 0.1667, 0.1223], ["N", 0.8333, 0.5, 0.1223], ["N", 0.0, 0.8333, 0.1223], ["N", 1.0, 0.3333, 0.1223], ["Ga", 0.1667, 0.6667, 0.1633], ["Ga", 0.3333, 1.0, 0.1633], ["Ga", 0.1667, 0.1667, 0.1633], ["Ga", 0.3333, 0.5, 0.1633], ["Ga", 0.5, 0.8333, 0.1633], ["Ga", 0.5, 0.3333, 0.1633], ["Ga", 0.6667, 0.6667, 0.1633], ["Ga", 0.8333, 1.0, 0.1633], ["Ga", 0.6667, 0.1667, 0.1633], ["Ga", 0.8333, 0.5, 0.1633], ["Ga", 0.0, 0.8333, 0.1633], ["Ga", 1.0, 0.3333, 0.1633], ["N", 0.0, 0.5, 0.1768], ["N", 0.1667, 0.8333, 0.1768], ["N", 0.0, 0.0, 0.1768], ["N", 0.1667, 0.3333, 0.1768], ["N", 0.3333, 0.6667, 0.1768], ["N", 0.3333, 0.1667, 0.1768], ["N", 0.5, 0.5, 0.1768], ["N", 0.6667, 0.8333, 0.1768], ["N", 0.5, 0.0, 0.1768], ["N", 0.6667, 0.3333, 0.1768], ["N", 0.8333, 0.6667, 0.1768], ["N", 0.8333, 0.1667, 0.1768], ["Ga", 0.0, 0.5, 0.2178], ["Ga", 0.1667, 0.8333, 0.2178], ["Ga", 0.0, 0.0, 0.2178], ["Ga", 0.1667, 0.3333, 0.2178], ["Ga", 0.3333, 0.6667, 0.2178], ["Ga", 0.3333, 0.1667, 0.2178], ["Ga", 0.5, 0.5, 0.2178], ["Ga", 0.6667, 0.8333, 0.2178], ["Ga", 0.5, 0.0, 0.2178], ["Ga", 0.6667, 0.3333, 0.2178], ["Ga", 0.8333, 0.6667, 0.2178], ["Ga", 0.8333, 0.1667, 0.2178], ["N", 0.1667, 0.6667, 0.2312], ["N", 0.3333, 1.0, 0.2312], ["N", 0.1667, 0.1667, 0.2312], ["N", 0.3333, 0.5, 0.2312], ["N", 0.5, 0.8333, 0.2312], ["N", 0.5, 0.3333, 0.2312], ["N", 0.6667, 0.6667, 0.2312], ["N", 0.8333, 1.0, 0.2312], ["N", 0.6667, 0.1667, 0.2312], ["N", 0.8333, 0.5, 0.2312], ["N", 0.0, 0.8333, 0.2312], ["N", 1.0, 0.3333, 0.2312], ["H", 0.3333, 1.0, 0.2526], ["H", 0.1667, 0.1667, 0.2526], ["H", 0.3333, 0.5, 0.2526], ["H", 0.5, 0.8333, 0.2526], ["H", 0.6667, 0.6667, 0.2526], ["H", 0.6667, 0.1667, 0.2526], ["H", 0.8333, 0.5, 0.2526], ["H", 0.0, 0.8333, 0.2526], ["H", 1.0, 0.3333, 0.2526], ["Nb", 0.7638, 0.3905, 0.8116], ["La", 0.491, 0.2718, 0.8619], ["O", 0.0237, 0.2353, 0.7467], ["O", 0.7895, 0.3923, 0.7736], ["O", 0.8448, 0.6641, 0.9602], ["O", 0.5071, 0.1672, 0.7437], ["O", 0.5655, 0.3564, 0.9106], ["O", 0.2992, 0.6428, 0.6267], ["O", 0.0063, 0.9851, 0.9606], ["O", 0.7798, 0.1858, 0.9004], ["O", 0.8614, 0.5896, 0.8213], ["La", 0.5839, 0.1339, 0.9229], ["O", 0.4967, 0.4889, 0.8555], ["Nb", 0.4486, 0.5626, 0.8257], ["O", 0.3351, 0.0041, 0.9106], ["O", 0.2659, 0.8262, 0.8163], ["La", 0.8383, 0.7942, 0.7977], ["O", 0.0557, 0.8064, 0.7807], ["O", 0.8117, 0.2635, 0.8263], ["O", 0.0779, 0.9222, 0.7176], ["O", 0.0398, 0.3993, 0.9111], ["O", 0.1928, 0.1899, 0.7092], ["Nb", 0.8856, 0.6024, 0.8645], ["O", 0.1503, 0.3353, 0.962], ["O", 0.7675, 0.6401, 0.7568], ["O", 0.066, 0.637, 0.863], ["O", 0.4833, 0.6924, 0.6949], ["La", 0.823, 0.8553, 0.6568], ["O", 0.0223, 0.9846, 0.8201], ["O", 0.282, 0.0719, 0.8505], ["La", 0.4706, 0.8326, 0.6577], ["O", 0.1532, 0.8315, 0.961], ["O", 0.5072, 0.334, 0.6698], ["O", 0.3031, 0.6402, 0.9647], ["O", 0.864, 0.5676, 0.9105], ["O", 0.8334, 0.1735, 0.6289], ["O", 0.9614, 0.1144, 0.6764], ["O", 0.768, 0.9896, 0.8548], ["O", 0.0177, 0.5266, 0.9611], ["Nb", 0.1369, 0.5058, 0.6514], ["La", 0.3584, 0.8816, 0.8653], ["O", 0.8156, 0.6606, 0.6303], ["O", 0.9068, 0.9169, 0.7509], ["Nb", 0.6079, 0.1579, 0.7132], ["O", 0.2085, 0.6618, 0.6756], ["La", 0.2216, 0.4017, 0.7733], ["O", 0.2399, 0.4279, 0.6755], ["O", 0.633, 0.8029, 0.6271], ["O", 0.173, 0.6781, 0.9161], ["O", 0.5715, 0.1065, 0.864], ["La", 0.2323, 0.0302, 0.804], ["Nb", 0.6636, 0.4947, 0.9362], ["O", 0.2934, 0.8128, 0.7567], ["Nb", 0.4744, 0.1755, 0.6502], ["La", 0.9432, 0.4102, 0.7328], ["O", 0.0215, 0.8408, 0.9189], ["La", 0.1896, 0.1943, 0.66], ["O", 0.3988, 0.6821, 0.8523], ["O", 0.0162, 1.0, 0.6285], ["O", 0.6496, 0.1971, 0.671], ["O", 0.7139, 0.3763, 0.7143], ["Nb", 0.1699, 0.4785, 0.9377], ["O", 0.6278, 0.7315, 0.823], ["O", 0.8115, 0.7001, 0.6947], ["La", 0.4962, 0.7625, 0.9379], ["O", 0.6994, 0.9748, 0.6712], ["Nb", 0.0758, 0.1003, 0.7381], ["O", 0.9565, 0.383, 0.6755], ["O", 0.649, 0.3289, 0.6254], ["O", 0.717, 0.8454, 0.9634], ["O", 0.0048, 0.5186, 0.6271], ["O", 0.6849, 0.673, 0.9192], ["O", 0.78, 0.1691, 0.7165], ["O", 0.6831, 0.3567, 0.9597], ["La", 0.577, 0.401, 0.7532], ["O", 0.2061, 0.1648, 0.7678], ["O", 0.2453, 0.4458, 0.8234], ["O", 0.4786, 0.0134, 0.6266], ["O", 0.5187, 0.8766, 0.899], ["O", 0.4072, 0.4476, 0.7331], ["Nb", 0.0292, 0.6709, 0.9349], ["O", 0.534, 0.984, 0.9607], ["Nb", 0.1675, 0.7238, 0.7842], ["Nb", 0.8289, 0.1649, 0.6682], ["O", 0.2113, 0.5333, 0.7311], ["O", 0.5723, 0.3145, 0.8119], ["O", 0.0928, 0.5305, 0.7819], ["O", 0.3208, 0.5375, 0.9133], ["O", 0.3232, 0.0457, 0.6712], ["Nb", 0.7865, 0.1612, 0.8624], ["O", 0.4588, 0.4924, 0.7904], ["O", 0.0056, 0.655, 0.7272], ["O", 0.4804, 0.9709, 0.7024], ["O", 0.1479, 0.354, 0.6274], ["O", 0.7487, 0.4141, 0.8608], ["Nb", 0.9033, 0.7506, 0.729], ["O", 0.9907, 0.2383, 0.8623], ["O", 0.8425, 0.9427, 0.9076], ["O", 0.5357, 0.5039, 0.9614], ["O", 0.1699, 0.1267, 0.9086], ["La", 0.1644, 0.4802, 0.8679], ["Nb", 0.2045, 0.022, 0.9324], ["La", 0.7659, 0.4705, 0.6641], ["O", 0.3235, 0.1409, 0.961], ["La", 0.2419, 0.8507, 0.7104], ["O", 0.859, 0.7571, 0.864], ["Nb", 0.3421, 0.528, 0.7076], ["La", 0.0206, 0.0371, 0.8663], ["O", 0.3474, 0.1944, 0.6237], ["Nb", 0.8531, 0.8468, 0.9367], ["La", 0.6369, 0.7656, 0.8732]]}, "definitions": "The barrier for holes is the channel's valence edge less the insulator's, and that for electrons is the insulator's conduction edge less the channel's. By our own rule, the glass's valence edge passes over one filled level for every 20 anions, which in oxides usually puts it 0.2 to 0.7 eV under the highest, and with nitrogen can put it further. Its conduction edge passes over up to as many empty levels that are spread over fewer than ten atoms.", "run_times": ["r²SCAN and HSE06 on the channel's crystal (4 atoms): 11 s on 16 vCPUs (Intel Xeon).", "melt, quench and vibrations of the glass with PET-MAD, 6 runs (96 atoms): 1,830 to 2,358 s each on 4 vCPUs (AMD EPYC).", "r²SCAN relaxation of the glass in the DFT code, 6 runs (96 atoms): 200 to 916 s each on 16 vCPUs (AMD EPYC).", "levels of the glass in the DFT code, once with HSE06 and twice with dielectric-dependent PBE0, 6 runs (96 atoms): 263 to 400 s each on 16 vCPUs (AMD EPYC, Intel Xeon).", "melt and quench of the insulator on the channel with PET-MAD, 10 runs (279 atoms): 1,415 to 2,935 s each on 16 vCPUs (AMD EPYC).", "r²SCAN relaxation of the stack in the DFT code, 10 runs (369 atoms): 418 to 813 s each on 16 vCPUs (AMD EPYC)."]}